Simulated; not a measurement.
{"formula": "LaYRu2Si2", "space_group": "P4mm", "property": "plasma frequency and Fermi velocity", "method": {"name": "r²SCAN", "program": "The DFT code and BoltzTraP2 26.3.1", "known_error": "In our tests on 28 metals, its plasma frequencies missed the measured ones by 13% in the median and were mostly too high, most of all in the magnets Fe and FeSn, at 1.7 and 2.6 times the measured."}, "notes": ["BoltzTraP2 interpolated the bands from 168 irreducible k-points. The sums over the Fermi surface are at 300 K, without spin–orbit coupling. The plasma frequency is Drude's, unscreened. All electrons are taken to have one mean free path λ, which isn't calculated. Correlations that make electrons heavier are left out."], "structure": {"cell": {"a": 4.229, "c": 6.858}, "sites": [["La", "1a", 0, 0, 0], ["Y", "1b", 0.5, 0.5, 0.3693], ["Ru", "2c", 0.5, 0, 0.6651], ["Si", "1a", 0, 0, 0.4942], ["Si", "1b", 0.5, 0.5, 0.8403]], "relaxed_in": "r²SCAN", "starting_structure": "a calculated one from the Open Quantum Materials Database"}, "values": {"plasma_frequency_eV": 2.78, "rms_fermi_velocity_1e5_m_per_s": 2.82, "resistivity_times_mean_free_path_1e-16_ohm_m2": 19.5, "lowest_plasma_frequency_eV": 2.55, "highest_plasma_frequency_eV": 3.18, "resistivity_times_mean_free_path_along_best_axis_1e-16_ohm_m2": 16.4, "resistivity_times_mean_free_path_along_worst_axis_1e-16_ohm_m2": 21.6}, "ground_state": {"method": "r²SCAN", "program": "dft", "energy_above_hull_meV_per_atom": 11, "magnetic_order": "none"}, "notes_on_the_results": {"notes": ["The plasma frequency is 2.55 eV in the ab plane and 3.18 along c, with a root mean square of 2.78. On their own k-mesh, these sums have 0.76 states per eV and atom at the Fermi level.", "The resistivity times λ is 21.6 × 10⁻¹⁶ Ω m² in the ab plane and 16.4 along c, with a harmonic mean of 19.5."]}, "run_times": {"this_property": ["r²SCAN single point with band energies, 2 runs (6 atoms, 384 k-points): 15 s (bands at 72 k-points) and 18 s (bands at 168 k-points) on 4 vCPUs (AMD EPYC).", "r²SCAN single point with band energies (6 atoms, 384 k-points, bands at 320 k-points): 10 s on 16 vCPUs (AMD EPYC).", "BoltzTraP2, band interpolation and Boltzmann transport, 2 runs (6 atoms, 8 bands): 4 s (72 irreducible k-points) and 4 s (168 irreducible k-points) on 4 vCPUs (AMD EPYC).", "Together these used 5.4 vCPU-minutes."]}}